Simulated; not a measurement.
{"formula": "Ba3Tm4O9", "space_group": "R32", "property": "band gap under pressure", "method": {"name": "r²SCAN, from cells of slightly less and more volume with the shape and atoms relaxed, at 0 K", "program": "our DFT code", "known_error": "In our tests of r²SCAN on nine mostly stiff crystals without moments, the gap's dE/d ln V was on average 1.0 eV from the measured one and its dE/dP 7 meV per GPa, though a soft crystal's error per GPa can be many times that; none of those tests used our PAW files with 4f in the core."}, "notes": ["With 4f held in the core, the band edges are those of the other electrons, and the real crystal may have a 4f level between them.", "The remaining notes are on the crystal's structure and ground state.", "A real form can lie above another if it is made at high pressure or temperature. DFT can also misrank two forms, as r²SCAN puts rutile above anatase, and hcp Co above bcc.", "Tm is calculated as trivalent, with its 4f electrons held in the core, so their moment and levels are left out. Its PAW file is pslibrary's, regenerated with an added f projector that was set by agreement with VASP.", "Tm's empty 4f level may really lie below the conduction band, and narrow the gap.", "The gap in r²SCAN is usually too narrow, unless a real 4f level lies inside it."], "values": {"gap_slope_with_pressure_meV_per_GPa": 28.0, "gap_slope_with_log_volume_eV": -3.32, "least_direct_gap_slope_with_log_volume_eV": -3.32, "hydrostatic_bulk_modulus_GPa": 119}, "structure": {"cell": {"a": 6.012, "c": 24.972}, "sites": [["Ba", "3a", 0, 0, 0], ["Ba", "6c", 0, 0, 0.418], ["Tm", "6c", 0, 0, 0.1571], ["Tm", "6c", 0, 0, 0.2819], ["O", "9d", 0.5519, 0, 0], ["O", "18f", 0.0129, 0.4593, 0.4438]], "relaxed_in": "r²SCAN", "starting_structure": "a measured one from the Crystallography Open Database"}, "ground_state": {"method": "r²SCAN", "program": "our DFT code", "energy_above_hull_meV_per_atom": 10, "band_gap_eV": 3.89, "magnetic_order_without_4f_moments": "none"}, "notes_on_the_results": {"notes": ["With 2% less and more volume (steps of 0.02 in ln V), and the shape and atoms relaxed, the pressure changes by +2.48 and −2.27 GPa, which is a bulk modulus of 119 GPa. Each 1% of volume changes a by 0.33% and c by 0.33%.", "The r²SCAN gap changes by +64 meV when squeezed and by −69 meV when stretched, so dE/d ln V is −3.32 eV and dE/dP is 28.0 meV per GPa.", "The gap stays direct, so the least direct gap has nearly the same slope.", "The remaining notes are on the crystal's structure and ground state.", "The crystal's relaxation began in space group R3 with 16 atoms in the primitive cell, and ended within 0.03 Å of the higher symmetry of space group R32.", "The crystal lies 10 meV per atom above another structure of this formula, one from our own calculations in space group R3."]}, "run_times": {"this_property": ["Our DFT code, r²SCAN relaxation in a fixed cell, 5 runs (16 atoms, 196 k-points): from 14 s (1 step) to 38 s (4 steps) on 16 vCPUs (AMD EPYC), summing to 1.9 min.", "Our DFT code, r²SCAN single point with band energies, 3 runs (16 atoms, 49 k-points, bands at 35 k-points): 23 to 24 s each on 4 vCPUs (AMD EPYC), summing to 71 s.", "Together these used 35 vCPU-minutes."]}}